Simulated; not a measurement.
{"formula": "La6Si7Br3", "space_group": "Pmmn", "property": "relaxed structure and formation energy", "method": {"name": "r²SCAN", "program": "dft", "known_error": "On alloys and other crystals with few anions or none in our tests, it missed measured formation enthalpies by 0.05 eV per atom and volumes by 1.5% on average. Its competing phases and elements may have used one too. Put on one zero, their energies agreed within 0.13 meV per atom in nine of ten, but about one magnetic run in fifty ended in another state."}, "notes": ["A learned potential took the relaxation's first steps, and DFT finished it. No distortion of lower symmetry was looked for, except any that an order of spins or orbitals brings, so the crystal may be unstable against one.", "The hull is built from a list of measured and predicted phases of these elements, in the same method. Most of those were relaxed by a learned potential and then loosely by DFT, which in a few left the potential's cell as it was.", "The states at the Fermi level are averaged over about 0.1 eV.", "A label such as La1 counts that element's sites, in the structure's order.", "The formation energy is relative to double hcp La, diamond Si and solid Br₂.", "Our list of phases has no other structure of this formula, so none was compared."], "values": {"formation_energy_eV_per_atom": -1.211, "energy_above_hull_meV_per_atom": 0, "cohesive_energy_eV_per_atom": 4.98, "band_gap_eV": 0.0, "states_at_fermi_level_per_eV_per_atom": 0.25, "unenhanced_sommerfeld_coefficient_mJ_per_K2_per_mol_of_atoms": 0.6, "density_g_per_cm3": 5.02, "volume_Å3_per_atom": 26.27, "magnetic_order": "none", "dimensions_of_bonding": 3, "is_polar": false, "nearest_neighbours_Å": {"Si–Si": 2.41, "La–Si": 3.07, "La–Br": 3.16}, "neighbours": {"La1": "6 Si (4 at 3.15 and 2 at 3.17 Å) and 2 Br at 3.21 Å", "La2": "12 Si (4 at 3.19, 6 at 3.20 and 2 at 3.22 Å) and 8 La (2 at 4.03, 2 at 4.12 and 4 at 4.15 Å)", "La3": "8 Si at 3.13 to 3.22 Å, 1 Br at 3.16 Å and 6 La (2 at 4.00, 1 at 4.07 and 3 at 4.15 Å)", "La4": "4 Si (2 at 3.07 and 2 at 3.08 Å), 4 Br (1 at 3.16, 2 at 3.18 and 1 at 3.25 Å) and 5 La at 4.03 to 4.15 Å", "Si1, Si2 and Si4": "2 Si at 2.41 to 2.43 Å (117 to 120° apart) and 6 La at 3.07 to 3.22 Å", "Si3": "3 Si (1 at 2.41 and 2 at 2.43 Å) and 6 La at 3.13 to 3.19 Å", "Br1 and Br2": "4 La at 3.16 to 3.25 Å"}, "lowest_mixture_of_other_formulas": [{"formula": "La5Si5Br3", "space_group": "C2/m", "share_of_atoms": 0.406, "formation_energy_eV_per_atom": -1.302, "structure_is_by_analogy": true}, {"formula": "La4Si4Br3", "space_group": "C2/m", "share_of_atoms": 0.344, "formation_energy_eV_per_atom": -1.387, "structure_is_by_analogy": true}, {"formula": "La3Si5", "space_group": "P-62c", "share_of_atoms": 0.25, "formation_energy_eV_per_atom": -0.753, "structure_is_by_analogy": true}], "energy_above_that_mixture_meV_per_atom": -17}, "structure": {"origin_choice": 2, "cell": {"a": 4.154, "b": 16.99, "c": 11.913}, "sites": [["La", "2a", 0.25, 0.25, 0.1568], ["La", "2b", 0.25, 0.75, 0.1416], ["La", "4e", 0.25, 0.5056, 0.1434], ["La", "4e", 0.25, 0.631, 0.4341], ["Si", "2a", 0.25, 0.25, 0.6544], ["Si", "4e", 0.25, 0.1263, 0.7556], ["Si", "4e", 0.25, 0.1255, 0.9582], ["Si", "4e", 0.25, 0.6269, 0.9356], ["Br", "2b", 0.25, 0.75, 0.6382], ["Br", "4e", 0.25, 0.0578, 0.3928]], "relaxed_in": "r²SCAN", "before_relaxation": {"source": "a calculated one from the Materials Project", "space_group": "Pmmn", "origin_choice": 2, "cell": {"a": 4.153, "b": 16.976, "c": 11.9}, "sites": [["La", "2a", 0.25, 0.25, 0.1579], ["La", "2b", 0.25, 0.75, 0.142], ["La", "4e", 0.25, 0.506, 0.1435], ["La", "4e", 0.25, 0.6308, 0.434], ["Si", "2a", 0.25, 0.25, 0.6534], ["Si", "4e", 0.25, 0.1264, 0.7555], ["Si", "4e", 0.25, 0.1257, 0.9581], ["Si", "4e", 0.25, 0.6269, 0.9362], ["Br", "2b", 0.25, 0.75, 0.6377], ["Br", "4e", 0.25, 0.0578, 0.3922]]}}, "notes_on_the_results": {"notes": ["Through its 2 Br, La1 shares corners with 6 La (La–Br–La 81 to 126°). Through its 1 Br, La3 shares corners with 3 La (La–Br–La 79 to 138°). Through its 4 Br, La4 shares edges with 2 La, and corners with 8 La (La–Br–La 79 to 138°). That count leaves out Si.", "The relaxed crystal is itself among the listed phases, one from the Materials Project, and the Materials Project or the COD lists a sample in its space group.", "No lower state came from starting with parallel spins."]}, "run_times": {"relaxation_and_ground_state": ["The learned potential PET-MAD, first guess at the structure, which DFT may not use (32 atoms): 20 s on 4 vCPUs (AMD EPYC).", "r²SCAN single point (32 atoms, 12 k-points, spin-polarised): 70 s on 4 vCPUs (AMD EPYC).", "r²SCAN single point, 4 runs (32 atoms): from 13 s (60 k-points, light settings) to 33 s (108 k-points) on 16 vCPUs (AMD EPYC), summing to 1.8 min.", "r²SCAN relaxation (32 atoms, 60 k-points, 5 steps): 41 s on 16 vCPUs (AMD EPYC).", "r²SCAN single point with band energies (32 atoms, 60 k-points, bands at 87 k-points): 70 s on 16 vCPUs (AMD EPYC).", "Together these used 64 vCPU-minutes."]}}